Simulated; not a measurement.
{"formula": "BaSnF4", "space_group": "P4/nmm", "property": "Bader charges", "method": {"name": "r²SCAN+rVV10, with Bader's analysis of the density", "program": "our DFT code", "known_error": "In our tests on over 100 crystals, our DFT code's and VASP's mean charges of an element differed by 0.01 e in the median, and by about 0.3 e at most, in perchlorates, where our DFT code's match a calculation with all the electrons."}, "notes": ["A Bader charge is not an oxidation state: in a salt it's usually smaller, and in an alloy it also counts how the atoms share the space.", "Our own script averages the atoms' charges, and gives any maximum of the density on a bond between two like atoms of a non-metal or metalloid to those atoms.", "The values leave out spin–orbit coupling.", "The remaining notes are on the crystal's structure and ground state.", "The gap of a halide in r²SCAN+rVV10 is typically 25 to 35% too narrow, by our tests."], "values": {"mean_charges_e": {"Ba": 1.73, "Sn": 1.56, "F": -0.82}, "mean_basin_volumes_Å3": {"Ba": 22.8, "Sn": 22.6, "F": 13.8}}, "structure": {"origin_choice": 2, "cell": {"a": 4.307, "c": 10.823}, "sites": [["Ba", "2c", 0.25, 0.25, 0.1367], ["Sn", "2c", 0.25, 0.25, 0.6199], ["F", "2a", 0.75, 0.25, 0], ["F", "2c", 0.25, 0.25, 0.8116], ["F", "4f", 0.75, 0.25, 0.3186]], "relaxed_in": "r²SCAN+rVV10", "starting_structure": "a calculated one from the Materials Project"}, "ground_state": {"method": "r²SCAN+rVV10", "program": "our DFT code", "energy_above_hull_meV_per_atom": 0, "magnetic_order": "none"}, "run_times": {"this_property": ["Our DFT code, r²SCAN+rVV10 single point with Bader charges (12 atoms, 196 k-points): 16 s on 4 vCPUs (Intel Xeon)."]}}